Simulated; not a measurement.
{"series": "The ions of WIₙ, in the gas", "what_changes": "the number of I ligands, n", "about": "These values are gathered from the members' own records, and the series may have further members that aren't given here. A pair of members is compared in the methods that have both. The methods disagree on it if two put it in opposite orders, each by more than any stated margin, and it's otherwise too close to tell if one is within that margin. Signs are counted likewise. A percentage is null where the mean size is within the margin. Agreement between methods doesn't show that they're right.", "quantities": [{"quantity": "the vertical ionisation energy, in eV", "methods_and_checks": ["Single points in PySCF, in a triple-zeta basis with diffuse functions (quadruple zeta for CCSD(T)), on ωB97X-D3(BJ) structures, with a shared spin–orbit shift and, unless the value is vertical, zero-point energy. A member may never have been made. The check that follows covers only the members that are marked as within it. On 24 measured vertical ionisation energies of transition metals' compounds (d⁰ and d¹⁰ halides and oxides, metallocenes and two carbonyls), ωB97M-V is off by a mean of 0.22 eV (2.3%), which passes the limit of 5% that was set beforehand, as do its trends."], "members": [{"member": "WI", "note": "The spin–orbit shift, which is only rough for a transition metal's ions, is 0.22 eV for this value.", "ωB97M-V": 7.71, "PBE0-D3(BJ)": 7.69, "r²SCAN-D4": 7.67, "B2GP-PLYP-D3(BJ)": 7.56, "CCSD(T)": 7.59}, {"member": "WI2", "ωB97M-V": 7.92, "PBE0-D3(BJ)": 7.75, "r²SCAN-D4": 7.62, "B2GP-PLYP-D3(BJ)": 7.59, "CCSD(T)": 7.65}, {"member": "WI3", "ωB97M-V": 7.89, "PBE0-D3(BJ)": 7.65, "r²SCAN-D4": 7.46, "B2GP-PLYP-D3(BJ)": 7.41, "CCSD(T)": 7.55}, {"member": "WI5", "note": "ωB97M-V is 0.46 eV from CCSD(T) for this value, so the main value is unsure.", "ωB97M-V": 8.11, "PBE0-D3(BJ)": 7.7, "r²SCAN-D4": 7.47, "B2GP-PLYP-D3(BJ)": 7.33, "CCSD(T)": 7.66}, {"member": "WI6", "note": "In the reference determinant of B2GP-PLYP-D3(BJ), WI6⁺ at the neutral's structure is a mixture of spins (⟨S²⟩ is 0.94, against 0.75 for a pure doublet), which makes B2GP-PLYP-D3(BJ) less sure.", "ωB97M-V": 8.61, "PBE0-D3(BJ)": 8.26, "r²SCAN-D4": 8.11, "B2GP-PLYP-D3(BJ)": 8.39, "CCSD(T)": 8.36}], "agreement": {"margin": 0.05, "all methods": {"on_each_member's_sign": {"agree": 5, "disagree": 0}, "on_each_pair's_order": {"agree": 4, "disagree": 4, "too_close_to_tell": 2}}, "PBE0-D3(BJ) against ωB97M-V": {"on_each_member's_sign": {"agree": 5, "disagree": 0}, "on_each_pair's_order": {"agree": 5, "disagree": 0, "too_close_to_tell": 5}, "mean_difference": -0.238, "mean_absolute_difference_as_percent_of_the_mean_size": 3.0, "mean_absolute_difference_in_changes_between_members_as_percent_of_their_mean_size": 47.5}, "r²SCAN-D4 against ωB97M-V": {"on_each_member's_sign": {"agree": 5, "disagree": 0}, "on_each_pair's_order": {"agree": 4, "disagree": 3, "too_close_to_tell": 3}, "mean_difference": -0.382, "mean_absolute_difference_as_percent_of_the_mean_size": 4.7, "mean_absolute_difference_in_changes_between_members_as_percent_of_their_mean_size": 69.3}, "B2GP-PLYP-D3(BJ) against ωB97M-V": {"on_each_member's_sign": {"agree": 5, "disagree": 0}, "on_each_pair's_order": {"agree": 4, "disagree": 4, "too_close_to_tell": 2}, "mean_difference": -0.392, "mean_absolute_difference_as_percent_of_the_mean_size": 4.9, "mean_absolute_difference_in_changes_between_members_as_percent_of_their_mean_size": 75.2}, "CCSD(T) against ωB97M-V": {"on_each_member's_sign": {"agree": 5, "disagree": 0}, "on_each_pair's_order": {"agree": 7, "disagree": 0, "too_close_to_tell": 3}, "mean_difference": -0.286, "mean_absolute_difference_as_percent_of_the_mean_size": 3.6, "mean_absolute_difference_in_changes_between_members_as_percent_of_their_mean_size": 37.1}}}, {"quantity": "the adiabatic ionisation energy, in eV", "methods_and_checks": ["Single points in PySCF, in a triple-zeta basis with diffuse functions (quadruple zeta for CCSD(T)), on ωB97X-D3(BJ) structures, with a shared spin–orbit shift and, unless the value is vertical, zero-point energy. A member may never have been made. Each ion has the lowest form that any start reached. Other isomers weren't searched for, and may lie lower. The check that follows covers only the members that are marked as within it. On 23 measured adiabatic ionisation energies of transition metals' compounds (small oxides, carbonyls, Cp compounds and three monofluorides), ωB97M-V is off by a mean of 0.22 eV (2.9%), which passes the limit of 5% that was set beforehand, as do its trends."], "members": [{"member": "WI", "note": "The spin–orbit shift, which is only rough for a transition metal's ions, is 0.22 eV for this value.", "ωB97M-V": 7.64, "PBE0-D3(BJ)": 7.63, "r²SCAN-D4": 7.63, "B2GP-PLYP-D3(BJ)": 7.5, "CCSD(T)": 7.55}, {"member": "WI2", "ωB97M-V": 7.84, "PBE0-D3(BJ)": 7.69, "r²SCAN-D4": 7.58, "B2GP-PLYP-D3(BJ)": 7.53, "CCSD(T)": 7.62}, {"member": "WI3", "note": "The singlet of WI3⁺ lies too close to its triplet to be sure of its spin.", "ωB97M-V": 7.84, "PBE0-D3(BJ)": 7.62, "r²SCAN-D4": 7.47, "B2GP-PLYP-D3(BJ)": 7.4, "CCSD(T)": 7.58}, {"member": "WI5", "note": "ωB97M-V is 0.43 eV from CCSD(T) for this value, so the main value is unsure. With the spin–orbit shift, which the relaxation lacks, the relaxed WI5⁺ is 0.09 eV higher than at the neutral's structure, so it may not be the lowest form. Its own record has more doubts.", "ωB97M-V": 8.21, "PBE0-D3(BJ)": 7.81, "r²SCAN-D4": 7.64, "B2GP-PLYP-D3(BJ)": 7.41, "CCSD(T)": 7.78}, {"member": "WI6", "note": "WI6⁺ has 1 stretched or broken W–I bond (4.30 Å) and 1 new I–I contact at a bonding distance (2.62 Å). So this value isn't comparable with an intact ion's.", "ωB97M-V": 7.05, "PBE0-D3(BJ)": 7.36, "r²SCAN-D4": 7.52, "B2GP-PLYP-D3(BJ)": 7.75, "CCSD(T)": 7.28}], "agreement": {"margin": 0.05, "all methods": {"on_each_member's_sign": {"agree": 5, "disagree": 0}, "on_each_pair's_order": {"agree": 0, "disagree": 7, "too_close_to_tell": 3}}, "PBE0-D3(BJ) against ωB97M-V": {"on_each_member's_sign": {"agree": 5, "disagree": 0}, "on_each_pair's_order": {"agree": 8, "disagree": 0, "too_close_to_tell": 2}, "mean_difference": -0.094, "mean_absolute_difference_as_percent_of_the_mean_size": 2.8, "mean_absolute_difference_in_changes_between_members_as_percent_of_their_mean_size": 64.7}, "r²SCAN-D4 against ωB97M-V": {"on_each_member's_sign": {"agree": 5, "disagree": 0}, "on_each_pair's_order": {"agree": 5, "disagree": 1, "too_close_to_tell": 4}, "mean_difference": -0.148, "mean_absolute_difference_as_percent_of_the_mean_size": 4.4, "mean_absolute_difference_in_changes_between_members_as_percent_of_their_mean_size": 96.8}, "B2GP-PLYP-D3(BJ) against ωB97M-V": {"on_each_member's_sign": {"agree": 5, "disagree": 0}, "on_each_pair's_order": {"agree": 0, "disagree": 7, "too_close_to_tell": 3}, "mean_difference": -0.198, "mean_absolute_difference_as_percent_of_the_mean_size": 6.2, "mean_absolute_difference_in_changes_between_members_as_percent_of_their_mean_size": 131.0}, "CCSD(T) against ωB97M-V": {"on_each_member's_sign": {"agree": 5, "disagree": 0}, "on_each_pair's_order": {"agree": 8, "disagree": 0, "too_close_to_tell": 2}, "mean_difference": -0.154, "mean_absolute_difference_as_percent_of_the_mean_size": 3.2, "mean_absolute_difference_in_changes_between_members_as_percent_of_their_mean_size": 59.1}}}, {"quantity": "the adiabatic electron affinity, in eV", "methods_and_checks": ["Single points in PySCF, in a triple-zeta basis with diffuse functions (quadruple zeta for CCSD(T)), on ωB97X-D3(BJ) structures, with a shared spin–orbit shift and, unless the value is vertical, zero-point energy. A member may never have been made. Each ion has the lowest form that any start reached. Other isomers weren't searched for, and may lie lower. The check that follows covers only the members that are marked as within it. On 36 measured adiabatic electron affinities of transition metals' compounds (mostly oxides and carbonyls, with only two halides), ωB97M-V is off by a mean of 0.20 eV (9.8%), which passes the limit of 12% that was set beforehand, as do its trends."], "members": [{"member": "WI", "note": "The methods disagree on the spin of WI⁻: the septet is lower in PBE0-D3(BJ) and r²SCAN-D4, by up to 0.22 eV. The relaxed WI⁻ is taken as the quintet in every method. The spin–orbit shift, which is only rough for a transition metal's ions, is 0.26 eV for this value.", "ωB97M-V": 1.81, "PBE0-D3(BJ)": 1.47, "r²SCAN-D4": 1.41, "B2GP-PLYP-D3(BJ)": 1.63, "CCSD(T)": 1.77}, {"member": "WI2", "ωB97M-V": 2.35, "PBE0-D3(BJ)": 2.35, "r²SCAN-D4": 2.3, "B2GP-PLYP-D3(BJ)": 2.24, "CCSD(T)": 2.37}, {"member": "WI3", "ωB97M-V": 2.49, "PBE0-D3(BJ)": 2.33, "r²SCAN-D4": 2.26, "B2GP-PLYP-D3(BJ)": 2.21, "CCSD(T)": 2.37}, {"member": "WI5", "note": "In r²SCAN-D4 the adiabatic affinity is above the vertical detachment energy, by up to 0.13 eV in electronic energy, which a method's own lowest structures and states couldn't give. These are single points on ωB97X-D3(BJ)'s, so at least one of the two values is poor there.", "ωB97M-V": 3.98, "PBE0-D3(BJ)": 3.61, "r²SCAN-D4": 3.5, "B2GP-PLYP-D3(BJ)": 3.35, "CCSD(T)": 3.68}, {"member": "WI6", "note": "ωB97M-V is 0.47 eV from CCSD(T) for this value, so the main value is unsure. In ωB97M-V the neutral is 0.08 eV lower at the anion's structure than at its own, so it has a lower form. Its own record has more doubts.", "ωB97M-V": 4.68, "PBE0-D3(BJ)": 4.14, "r²SCAN-D4": 3.95, "B2GP-PLYP-D3(BJ)": 3.78, "CCSD(T)": 4.21}], "agreement": {"margin": 0.05, "all methods": {"on_each_member's_sign": {"agree": 5, "disagree": 0}, "on_each_pair's_order": {"agree": 9, "disagree": 0, "too_close_to_tell": 1}}, "PBE0-D3(BJ) against ωB97M-V": {"on_each_member's_sign": {"agree": 5, "disagree": 0}, "on_each_pair's_order": {"agree": 9, "disagree": 0, "too_close_to_tell": 1}, "mean_difference": -0.282, "mean_absolute_difference_as_percent_of_the_mean_size": 9.2, "mean_absolute_difference_in_changes_between_members_as_percent_of_their_mean_size": 17.5}, "r²SCAN-D4 against ωB97M-V": {"on_each_member's_sign": {"agree": 5, "disagree": 0}, "on_each_pair's_order": {"agree": 9, "disagree": 0, "too_close_to_tell": 1}, "mean_difference": -0.378, "mean_absolute_difference_as_percent_of_the_mean_size": 12.3, "mean_absolute_difference_in_changes_between_members_as_percent_of_their_mean_size": 21.8}, "B2GP-PLYP-D3(BJ) against ωB97M-V": {"on_each_member's_sign": {"agree": 5, "disagree": 0}, "on_each_pair's_order": {"agree": 9, "disagree": 0, "too_close_to_tell": 1}, "mean_difference": -0.42, "mean_absolute_difference_as_percent_of_the_mean_size": 13.7, "mean_absolute_difference_in_changes_between_members_as_percent_of_their_mean_size": 27.5}, "CCSD(T) against ωB97M-V": {"on_each_member's_sign": {"agree": 5, "disagree": 0}, "on_each_pair's_order": {"agree": 9, "disagree": 0, "too_close_to_tell": 1}, "mean_difference": -0.182, "mean_absolute_difference_as_percent_of_the_mean_size": 6.2, "mean_absolute_difference_in_changes_between_members_as_percent_of_their_mean_size": 16.8}}}, {"quantity": "the peak of the total cross section for ionisation by electrons, in Å²", "methods_and_checks": ["The binary-encounter-Bethe (BEB) model, on PySCF's Hartree–Fock orbitals with its threshold moved to DFT's ionisation energy, or on G₀W₀'s levels from ωB97X-D3(BJ). Both have core potentials beyond Ne. On 1 measured peak cross section of a transition metal's compound, BEB on Hartree–Fock's levels is off by 0.30 Å² (2.0%), but that is too few to judge."], "members": [{"member": "WI", "BEB on Hartree–Fock's levels": 12.1, "BEB on G₀W₀'s levels": 13.2}, {"member": "WI2", "BEB on Hartree–Fock's levels": 15.5, "BEB on G₀W₀'s levels": 17.5}, {"member": "WI3", "BEB on Hartree–Fock's levels": 20.0, "BEB on G₀W₀'s levels": 22.5}, {"member": "WI5", "BEB on Hartree–Fock's levels": 29.9, "BEB on G₀W₀'s levels": 34.6}, {"member": "WI6", "BEB on Hartree–Fock's levels": 35.9, "BEB on G₀W₀'s levels": 41.5}], "agreement": {"BEB on G₀W₀'s levels against BEB on Hartree–Fock's levels": {"on_each_member's_sign": {"agree": 5, "disagree": 0}, "on_each_pair's_order": {"agree": 10, "disagree": 0}, "mean_difference": 3.18, "mean_absolute_difference_as_percent_of_the_mean_size": 14.0, "mean_absolute_difference_in_changes_between_members_as_percent_of_their_mean_size": 18.9}}}, {"quantity": "the mean static electronic polarisability, in Å³", "methods_and_checks": ["ωB97M-V without its VV10 term, in PySCF, with all electrons in x2c-TZVPPall and diffuse functions. The polarisability is the electronic part alone, from the dipole in small static fields. The check that follows covers only the members that are marked as within it. On 16 measured polarisabilities (of hydrides, halides, three metallocenes and OsO4), ωB97M-V is off by a mean of 0.31 Å³ (3.6%), which passes the limit of 6% that was set beforehand, as do its trends."], "members": [{"member": "WI", "ωB97M-V": 13.8}, {"member": "WI2", "ωB97M-V": 17.7}, {"member": "WI3", "ωB97M-V": 22.4}, {"member": "WI5", "ωB97M-V": 34.0}, {"member": "WI6", "ωB97M-V": 44.1}]}]}